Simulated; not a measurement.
{"formula": "Zr2TiPd4P4", "space_group": "Pm", "property": "orbital make-up of the electronic states", "method": {"name": "r²SCAN, with Löwdin's projections of the states", "program": "our DFT code", "known_error": "In our tests on 61 crystals, our DFT code and VASP agreed within 0.05 eV on a centre and 1 point on a share nine times in ten, but another choice of orbitals often changes a share by 10 to 60% of itself, and typically moves a centre by 0.1 eV, or by 0.3 for an early metal's d and 0.7 for a metal's p."}, "notes": ["Our DFT code projects the states on free atoms' orbitals, made orthogonal by Löwdin's method, and our own script averages over energy, so counts and shares are approximate.", "A shell's centre is the mean energy of the middle 80% of its filled states, over all its element's atoms, and its marks are the means around their 10% and 90% points. Its count includes its share of the bonds, so a formally empty shell has one too.", "Energies are from the Fermi level, and states are counted down to −12 eV, or −17 for Zr 4d, Ti 3d and P 3p. A shell may have gaps between its marks, so its centre is a mean and needn't be a level. Weight in a distant band can pull a mark far out, and the centre too.", "Densities of states are of both spins, and are converged to about 5%, except beside narrow peaks and in dips. Those at the Fermi level are averaged over about 0.1 eV, so beside a steep edge they take in its tail.", "The rest of the states lies in shells that aren't named, such as most elements' outer s, or in no orbital, as between the atoms. Most metals' empty p shells aren't projected on, so their neighbours' counts and shares take in part of that weight."], "structure": {"cell": {"a": 6.389, "b": 3.77, "c": 7.444, "beta": 91}, "sites": [["Zr", "1a", 0, 0, 0], ["Zr", "1b", 0.0741, 0.5, 0.3724], ["Ti", "1a", 0.5011, 0, 0.8594], ["Pd", "1a", 0.3955, 0, 0.2577], ["Pd", "1a", 0.8846, 0, 0.6249], ["Pd", "1b", 0.1833, 0.5, 0.7447], ["Pd", "1b", 0.6795, 0.5, 0.1255], ["P", "1a", 0.31, 0, 0.5701], ["P", "1a", 0.7884, 0, 0.3098], ["P", "1b", 0.2959, 0.5, 0.0564], ["P", "1b", 0.764, 0.5, 0.8082]], "relaxed_in": "r²SCAN", "starting_structure": "a calculated one from the Open Quantum Materials Database"}, "values": {"filled_shells": {"Zr 4d": {"electrons_per_atom": 3.1, "centre_eV": -3.16, "lower_mark_eV": -7.9, "upper_mark_eV": -0.8}, "Ti 3d": {"electrons_per_atom": 2.9, "centre_eV": -2.35, "lower_mark_eV": -6.4, "upper_mark_eV": -0.6}, "Pd 4d": {"electrons_per_atom": 9.2, "centre_eV": -4.0, "lower_mark_eV": -6.0, "upper_mark_eV": -1.8}, "P 3p": {"electrons_per_atom": 3.8, "centre_eV": -4.28, "lower_mark_eV": -6.5, "upper_mark_eV": -1.2}}, "states_at_the_fermi_level_per_eV_per_atom": 0.12, "mean_states_per_eV_per_atom_in_ranges_from_the_fermi_level": {"−1.5 to 0 eV": 0.49, "−0.3 to 0 eV": 0.14, "0 to 0.3 eV": 0.26, "0 to 1.5 eV": 0.56}, "shares_at_the_fermi_level_percent": {"Ti 3d": 28, "Zr 4d": 26, "Pd 4d": 21, "P 3p": 20, "the rest": 5}, "states_at_the_fermi_level_per_eV_per_atom_of_its_element": {"Zr 4d": 0.18, "Ti 3d": 0.38, "Pd 4d": 0.072, "P 3p": 0.068}}, "ground_state": {"method": "r²SCAN", "program": "our DFT code", "energy_above_hull_meV_per_atom": 25, "magnetic_order": "none"}, "notes_on_the_results": {"notes": ["Within 1.5 eV of the Fermi level the density of states, per eV and atom and averaged over about 0.1 eV, is highest (0.78) at +1.20 eV. Within 1.5 eV of the Fermi level it is lowest (0.11) at −0.05 eV."]}, "run_times": {"this_property": ["Our DFT code, r²SCAN single point with density of states (11 atoms, 300 k-points, 1,683-point k-mesh for the density of states): 71 s on 16 vCPUs (AMD EPYC)."]}}